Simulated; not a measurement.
{"subject": "Segregation of Th to the coincidence interface of Ir(111) with TiN(001)", "series": ["Guests at the coincidence interface of Ir(111) with TiN(001), in which the guest changes", "Th at the interfaces of Ir (fcc), in which the other material or the faces that meet changes"], "method": "Plane-wave PAW r²SCAN, at a cutoff of 570 eV, with no spin–orbit coupling, zero-point energy or entropy. The periodic cell has 184 sites and one guest for every 1.02 nm² of the interface, 9.8 Å from its images. Its size is fixed, and its second interface, whose atoms are held, is 13.5 Å away across the Ir. The learned potential PET-MAD proposed forms at the interface from 47 starts. r²SCAN relaxed 8 of those forms, mostly the likeliest to be lowest. The perfect crystal, in a cell of 108 sites, was searched likewise. The starts had the guest both on sites and in holes, and an atom that it replaces goes to the perfect crystal. A guest beside a vacancy wasn't tried, and a large one may lie lower there. Nor was it tried on the sites of the TiN or inside that, where it may lie lower. Relaxations ran to 0.015 eV/Å, looser than the program's default, on 4 k-points with a Gaussian smearing of 0.25 eV. Each energy is a single point on 25 k-points, at a smearing of 0.15 eV, with a search for lower electronic states, extrapolated to no smearing. In those the program solves a few k-points and interpolates to the rest, which isn't its default, and the search's trials take a coarser mesh. The other cells' meshes are about as dense. The other methods are such single points on r²SCAN's lowest structures, scaled to their own volume of Ir: PBEsol (480 eV, lengths × 0.9959) and RPBE (480 eV, lengths × 1.011). Neighbours are an element's atoms up to 1.25 times as far as its nearest. A segregation energy is a form's energy less that of the guest's lowest form in the perfect crystal, so a negative one means that the interface binds it. Whether the guest would dissolve or precipitate isn't tested.", "known_errors": "In our tests on 6 cases at interfaces, twice the area moved the lowest segregation energy by 0.04 eV on average (8% of the mean size, and at most 0.11 eV), and the change in the work of separation by 0.07 eV on average (8% of the mean size, and at most 0.18 eV). Harder searches on other potentials found a form over 0.05 eV lower, in the bulk or at the interface, in none of 20 random cases, and on the faces in 4 of 20. None of those tests had a compound wire or SiO2. ", "lab_check": "Too few measurements could be compared to pass or fail our segregation energies at interfaces. Against the only one, a loosely measured enthalpy at Al's interface with Al₂O₃, r²SCAN bound the guest too weakly, by 57% of the measured size.", "clean_interface": {"method": "r²SCAN", "surface_cells_of_wire_and_partner": [16, 11], "angle_between_their_shortest_lattice_vectors_deg": 4.3, "wire_strain_percent": 0, "partner_principal_strains_percent": [3.6, 0.3], "wire_thickness_A": 13.5, "partner_thickness_A": 8.8, "wire_atoms_in_a_full_layer": 16, "wire_atoms_added_at_the_interface": 0, "wires_outer_layers": [{"atoms": 16, "spacing_from_the_partners_first_layer_A": 2.41}], "pairs_across_the_interface": {"Ir-N": {"shortest_A": 2.13, "within_2.54_A": {"pairs_per_nm2": 3.9, "mean_A": 2.17}}, "Ir-Ti": {"shortest_A": 2.52, "within_3.61_A": {"pairs_per_nm2": 42.0, "mean_A": 2.97}}}, "work_of_separation_J_m2": 2.15, "work_of_parting_one_layer_within_the_wire_J_m2": 4.03, "found_by": "learned potentials' searches over translations and the number of the wire's atoms, with the lowest forms relaxed in r²SCAN. The orientation and termination were chosen, and the interface was kept sharp."}, "in_the_perfect_crystal": [{"form": "in place of Ir", "r²SCAN": {"site_without_the_guest": {"neighbours": "12 Ir at a mean 2.72 Å", "Voronoi_volume_A3": 14.2}, "guest_to_neighbours_A": {"Ir": [2.81, 2.81, 2.81, 2.81, 2.81, 2.81, 2.81, 2.81, 2.81, 2.81, 2.81, 2.81]}, "guest_Voronoi_volume_A3": 15.7, "largest_move_of_the_host_A": 0.09, "guest_Bader_charge_e": 1.69}}], "at_the_interface": [{"form": "in place of Ir, 0.9 Å from the plane", "such_places_per_nm2": 0.98, "r²SCAN": {"site_without_the_guest": {"neighbours": "1 N at a mean 2.13 Å, 9 Ir at a mean 2.82 Å and 4 Ti at a mean 3.00 Å", "Voronoi_volume_A3": 14.7}, "guest_to_neighbours_A": {"N": [2.37], "Ir": [2.81, 2.83, 2.84, 2.86, 2.87, 2.88, 2.9, 2.92, 2.93], "Ti": [3.21, 3.24, 3.26, 3.34]}, "guest_Voronoi_volume_A3": 16.5, "largest_move_of_the_host_A": 0.23, "guest_Bader_charge_e": 1.76, "segregation_energy_eV": -1.75}}, {"form": "in place of Ir, 0.9 Å from the plane", "such_places_per_nm2": 0.98, "r²SCAN": {"site_without_the_guest": {"neighbours": "1 N at a mean 2.13 Å, 9 Ir at a mean 2.82 Å and 4 Ti at a mean 3.00 Å", "Voronoi_volume_A3": 14.7}, "guest_to_neighbours_A": {"N": [2.37], "Ir": [2.81, 2.83, 2.85, 2.85, 2.86, 2.86, 2.9, 2.93, 2.93], "Ti": [3.19, 3.25, 3.27, 3.32]}, "guest_Voronoi_volume_A3": 16.4, "largest_move_of_the_host_A": 0.21, "guest_Bader_charge_e": 1.76, "segregation_energy_eV": -1.74}}, {"form": "in place of Ir, 1.3 Å from the plane", "such_places_per_nm2": 0.98, "r²SCAN": {"site_without_the_guest": {"neighbours": "2 Ti at a mean 2.74 Å, 9 Ir at a mean 2.70 Å and 2 N at a mean 3.12 Å", "Voronoi_volume_A3": 14.3}, "guest_off_that_site_A": 0.48, "guest_to_neighbours_A": {"N": [2.53, 2.78], "Ir": [2.8, 2.85, 2.86, 2.87, 2.88, 2.88, 3.06, 3.1, 3.1], "Ti": [2.88, 2.99]}, "guest_Voronoi_volume_A3": 16.5, "largest_move_of_the_host_A": 0.62, "guest_Bader_charge_e": 1.74, "segregation_energy_eV": -1.6}}, {"form": "in place of Ir, 1.3 Å from the plane", "such_places_per_nm2": 0.98, "r²SCAN": {"site_without_the_guest": {"neighbours": "9 Ir at a mean 2.70 Å, 2 Ti at a mean 2.73 Å and 2 N at a mean 3.12 Å", "Voronoi_volume_A3": 14.3}, "guest_off_that_site_A": 0.5, "guest_to_neighbours_A": {"N": [2.61, 2.62], "Ir": [2.8, 2.85, 2.87, 2.87, 2.88, 2.89, 3.08, 3.1, 3.12], "Ti": [2.88, 2.95]}, "guest_Voronoi_volume_A3": 16.5, "largest_move_of_the_host_A": 0.62, "guest_Bader_charge_e": 1.74, "segregation_energy_eV": -1.56}}, {"form": "in place of Ir, 1.0 Å from the plane", "such_places_per_nm2": 0.98, "r²SCAN": {"site_without_the_guest": {"neighbours": "1 N at a mean 2.21 Å, 3 Ti at a mean 2.94 Å and 9 Ir at a mean 2.80 Å", "Voronoi_volume_A3": 14.4}, "guest_to_neighbours_A": {"N": [2.39], "Ir": [2.75, 2.82, 2.84, 2.87, 2.89, 2.89, 2.9, 2.96, 2.97], "Ti": [3.02, 3.22, 3.34, 3.49]}, "guest_Voronoi_volume_A3": 16.4, "largest_move_of_the_host_A": 0.31, "guest_Bader_charge_e": 1.74, "segregation_energy_eV": -1.5}}, {"form": "in place of Ir, 1.0 Å from the plane", "such_places_per_nm2": 0.98, "r²SCAN": {"site_without_the_guest": {"neighbours": "1 N at a mean 2.20 Å, 3 Ti at a mean 2.92 Å and 9 Ir at a mean 2.80 Å", "Voronoi_volume_A3": 14.4}, "guest_to_neighbours_A": {"N": [2.39], "Ir": [2.77, 2.8, 2.82, 2.88, 2.89, 2.91, 2.92, 2.93, 2.96], "Ti": [3.02, 3.21, 3.32, 3.54]}, "guest_Voronoi_volume_A3": 16.4, "largest_move_of_the_host_A": 0.3, "guest_Bader_charge_e": 1.74, "segregation_energy_eV": -1.49}}, {"form": "in place of Ir, 3.3 Å from the plane (the roomiest site)", "such_places_per_nm2": 0.98, "r²SCAN": {"site_without_the_guest": {"neighbours": "12 Ir at a mean 2.76 Å", "Voronoi_volume_A3": 14.8}, "guest_to_neighbours_A": {"Ir": [2.77, 2.79, 2.79, 2.81, 2.81, 2.87, 2.88, 2.93, 2.94, 2.99, 3.01, 3.02]}, "guest_Voronoi_volume_A3": 16.8, "largest_move_of_the_host_A": 0.25, "guest_Bader_charge_e": 1.74, "segregation_energy_eV": -1.29}}, {"form": "in place of Ir, 3.5 Å from the plane (the tightest site)", "such_places_per_nm2": 0.98, "r²SCAN": {"site_without_the_guest": {"neighbours": "12 Ir at a mean 2.71 Å", "Voronoi_volume_A3": 14.1}, "guest_to_neighbours_A": {"Ir": [2.78, 2.8, 2.82, 2.83, 2.84, 2.84, 2.85, 2.85, 2.85, 2.87, 2.89, 2.91]}, "guest_Voronoi_volume_A3": 16.2, "largest_move_of_the_host_A": 0.43, "guest_Bader_charge_e": 1.72, "segregation_energy_eV": -0.67}}], "lowest_form": {"segregation_energy_eV": {"r²SCAN": -1.75, "PBEsol": -1.99, "RPBE": -1.79}, "agreement": "The methods agree on the sign. In r²SCAN, PBEsol and RPBE the interface binds the guest. They span 0.24 eV, or 12% of the largest."}, "cohesion": {"method": "The cell is parted between its two materials by 13 Å of vacuum, with a dipole correction, and relaxed. The change in the work of separation is the guest's energy on the faces less that in its lowest form at the interface (Rice and Wang's measure), so a positive one strengthens it and a negative one embrittles it. This is ideal brittle parting, with no plasticity, and it matters only as far as the guest gathers there. r²SCAN relaxed 3 of the potential's forms on the faces. The two materials stay joined at the cell's second interface.", "lab_check": "This sort missed its lab check, of the sign of a guest's effect on adhesion. With the guest in the lowest form that counted on either face, r²SCAN (in some cases r²SCAN+rVV10) had the right sign in 12 of 13 cases where it lowers a measured adhesion, and in 6 of 11 where it raises one (3 of 11 before we found values on oxides' faces unsound, and stopped counting them). With the guest kept on the wire's face those were 9 of 13 and 9 of 11. Most of the measurements are loose, and a bare face can be far more reactive than a real one.", "with_the_guest_on_the_face_of_the_wire": {"form": "in place of Ir, 0.9 Å beyond the outermost plane of the face of Ir", "r²SCAN": {"site_without_the_guest": {"neighbours": "9 Ir at a mean 2.71 Å"}, "guest_off_that_site_A": 0.92, "guest_to_neighbours_A": {"Ir": [2.92, 2.93, 2.93, 2.94, 2.94, 2.94, 3.4, 3.41, 3.41]}, "largest_move_of_the_host_A": 0.09, "guest_Bader_charge_e": 1.88, "change_in_work_function_eV": -0.93, "segregation_energy_eV": -4.52}, "change_in_work_of_separation_eV_per_guest": {"r²SCAN": -2.77, "PBEsol": -2.36, "RPBE": -2.12}, "at_this_coverage": {"r²SCAN": {"J_m2": -0.43, "percent_of_the_clean_work": -20.2}}, "agreement": "The methods agree on the sign. In r²SCAN, PBEsol and RPBE it lowers the work of separation of the interface. They span 0.65 eV, or 23% of the largest."}, "with_the_guest_on_the_face_of_the_other_material": {"form": "added, 1.9 Å beyond the outermost plane of the face of TiN", "r²SCAN": {"guest_to_neighbours_A": {"N": [2.26, 2.26], "Ti": [2.8, 2.8]}, "largest_move_of_the_host_A": 0.31, "guest_Bader_charge_e": 0.99, "change_in_work_function_eV": -0.38, "segregation_energy_eV": 1.1}, "change_in_work_of_separation_eV_per_guest": {"r²SCAN": 2.85, "PBEsol": 2.97, "RPBE": 2.96}, "at_this_coverage": {"r²SCAN": {"J_m2": 0.45, "percent_of_the_clean_work": 20.7}}, "agreement": "The methods agree on the sign. In r²SCAN, PBEsol and RPBE it raises the work of this parting, which isn't the easiest. They span 0.12 eV, or 4% of the largest."}}, "structure": {"about": "The lowest form at the interface, relaxed in r²SCAN, in Å, from the guest outwards. The interface is normal to z.", "cell": [[-2.719, 9.418, 0.0], [-10.875, 0.0, 0.0], [0.257, 1.397, 22.301]], "atoms": "Th 0.00 0.00 0.00; N 0.11 -0.08 2.37; Ir 1.36 2.45 -0.24; Ir 2.82 0.00 -0.24; Ir 1.43 -2.45 0.18; Ir -1.49 -2.43 -0.23; Ir -1.50 2.43 0.25; Ir -2.87 -0.02 -0.24; Ir -0.04 -1.59 -2.43; Ir 1.33 0.81 -2.47; Ir -1.43 0.81 -2.42; Ti -2.11 0.33 2.39; Ti 0.58 2.16 2.34; Ti -0.30 -2.28 2.32; Ti 2.39 -0.58 2.27; N -1.58 2.50 2.33; N -2.41 -1.73 2.50; Ir 2.65 -1.54 -2.41; N 1.86 -2.65 2.26; Ir -0.05 3.13 -2.41; Ir -2.76 -1.54 -2.44; N 2.67 1.63 2.48; Ti 0.13 -0.07 4.39; Ir 4.01 2.37 -0.29; Ir -0.16 -4.67 0.08; Ir -0.01 4.69 -0.21; Ir 4.07 -2.37 -0.28; Ir 1.31 -3.91 -2.32; Ir -4.12 -2.35 -0.28; Ir -2.75 3.17 -2.29; Ir 4.03 0.82 -2.51; Ir -1.40 -3.92 -2.43; Ir -4.21 2.35 -0.24; Ir 2.67 3.17 -2.51; N -4.09 0.78 2.52; N 0.54 2.05 4.39; Ir -1.39 -0.76 -4.61; Ir -4.13 0.82 -2.48; Ir 1.30 -0.77 -4.65; N -1.97 0.36 4.47; Ir -0.05 1.58 -4.63; N 0.96 4.15 2.43; N -0.23 -2.22 4.40; N 2.26 -0.52 4.36; N -0.59 -4.38 2.25; Ti -4.46 -1.27 2.02; N 4.37 -0.92 2.47; Ti -2.78 -3.79 2.18; Ti 3.07 3.66 2.02; Ti -1.18 4.63 2.17; Ti -3.75 2.97 2.21; Ti -1.59 2.52 4.38; Ti 4.75 1.21 2.03; Ti -2.37 -1.81 4.48; Ti 2.68 1.59 4.41; Ir 5.41 0.02 -0.26; Ti 1.88 -2.66 4.36; Ir -2.85 -4.72 -0.25; Ir -0.03 -3.15 -4.65; Ir 2.67 1.60 -4.71; Ir -2.77 1.61 -4.64; Ti 4.10 -3.25 2.19; Ir 4.02 -3.88 -2.49; Ti -4.07 0.83 4.49; Ir 5.39 -1.55 -2.49; Ti 0.92 4.20 4.42; Ir 2.64 -3.12 -4.63; Ir 4.01 -0.77 -4.66; Ir -1.41 3.94 -4.60; Ir -4.12 -3.92 -2.50; Ir -2.75 -3.11 -4.64; Ir 1.28 3.95 -4.66; Ti -0.59 -4.38 4.42; Ir -4.12 -0.76 -4.66; Ti 4.43 -0.99 4.41; N -3.69 2.93 4.40; N -1.21 4.64 4.36; N -2.69 -3.93 4.39; N -4.43 -1.37 4.52; N 0.14 -0.09 6.53; N 3.02 3.76 4.47; N 4.73 1.20 4.51; N 4.00 -3.09 4.35; Ir -5.48 3.14 -2.48; Ti 0.52 2.10 6.48; Ti 2.24 -0.53 6.45; Ti -0.21 -2.22 6.49; Ti -1.95 0.34 6.58; Ir -0.04 0.01 -6.90; N -5.78 3.31 2.49; Ir 5.37 -4.68 -0.28; N -1.57 2.51 6.52; N -2.33 -1.78 6.62; N 2.64 1.63 6.55; N 1.87 -2.65 6.48; Ir 4.04 3.94 -4.68; Ir -4.11 3.95 -4.62; Ir -2.74 0.02 -6.81; Ir -1.39 -2.33 -6.83; Ir -5.48 1.59 -4.68; Ir -1.39 2.38 -6.86; Ir 2.65 0.01 -6.90; Ir 1.31 -2.34 -6.91; Ir 1.30 2.37 -6.90; N 6.09 -3.51 2.46; Ir 5.38 -3.12 -4.67; N -4.05 0.76 6.64; N 0.90 4.19 6.55; N 4.36 -0.94 6.55; Ti -5.79 3.39 4.42; Ti -3.65 2.96 6.53; Ti -1.19 4.66 6.49; Ti -2.70 -3.93 6.54; Ti -4.42 -1.36 6.66; Ti 2.99 3.75 6.58; Ti 4.74 1.21 6.61; Ti 3.99 -3.14 6.49; Ir 4.01 2.36 -6.86; Ir 4.00 -2.34 -6.87; Ir -0.03 -4.69 -6.84; Ti 6.10 -3.51 4.42; Ir -4.11 2.37 -6.83; Ir -4.13 -2.34 -6.84; Ti 0.24 -0.03 8.68; N 0.55 2.05 8.42; N 2.24 -0.52 8.38; Ir -2.76 -4.69 -6.84; Ir 2.66 -4.69 -6.91; Ir -5.51 0.00 -6.85; N -3.29 5.07 6.53; N -0.19 -2.19 8.63; N -1.88 0.43 8.70; Ti 2.59 1.54 8.67; Ti -1.46 2.49 8.74; Ti -2.22 -1.96 8.72; Ir -1.43 0.79 -9.07; Ir 1.32 0.80 -9.11; Ti 1.90 -2.58 8.67; Ir -0.08 -1.57 -9.16; N -5.78 3.34 6.59; Ir -2.75 -1.55 -8.98; Ir -0.06 3.15 -9.09; Ir 2.68 -1.54 -9.12; N 6.08 -3.53 6.59; Ti -4.08 0.98 8.74; N -3.65 2.94 8.51; Ti 4.26 -1.02 8.68; Ti 0.87 4.21 8.75; N -2.66 -3.93 8.52; N 3.94 -3.08 8.42; N -1.18 4.68 8.60; N 2.98 3.69 8.66; Ir 5.36 -4.69 -6.85; Ir -4.12 0.79 -8.97; Ir -1.40 -3.89 -9.01; N -4.50 -1.46 8.71; N 4.70 1.13 8.67; Ir -2.77 3.17 -9.02; Ir 2.67 3.18 -9.07; Ir 4.00 0.81 -9.10; Ir 1.29 -3.93 -9.17; Ti -3.22 4.96 8.71; Ir 5.37 -1.56 -9.07; Ir -4.13 -3.91 -9.01; Ir 4.04 -3.87 -9.10; Ir -1.20 0.64 10.81; Ir 0.23 -1.73 10.77; Ir -5.48 3.14 -8.97; Ti -5.82 3.49 8.74; Ir 1.58 0.67 11.02; Ti 5.97 -3.51 8.76; Ir 0.21 3.01 11.03; Ir 2.98 -1.70 11.02; Ir 4.29 0.67 10.74; Ir 2.93 3.05 10.79; Ir -2.53 3.00 11.08; Ir -4.11 -0.76 -11.12; Ir -2.75 -3.12 -11.13; Ir -1.12 5.32 10.81; Ir 5.72 -1.71 10.79; Ir 1.62 5.35 11.05; Ir -5.19 3.00 11.15; Ir -3.87 5.34 11.15; Ir -6.55 5.34 11.10"}, "run_times": ["relaxations with the learned potential PET-MAD, which propose the guest's sites, 3 runs (108 to 184 atoms): 124 to 556 s each on 16 vCPUs (AMD EPYC, Intel Xeon).", "r²SCAN relaxation, 4 runs (108 to 109 atoms): 135 to 520 s each on 8 vCPUs (AMD EPYC).", "r²SCAN single point, with a search for lower electronic states, in the DFT code, 10 runs (108 to 184 atoms): 302 to 2,083 s each on 16 vCPUs (AMD EPYC, Intel Xeon).", "PBEsol stresses of the perfect crystal, for its lattice, in the DFT code (1 atoms): 5 s on 16 vCPUs (AMD EPYC).", "PBEsol single point, with a search for lower electronic states, in the DFT code (108 atoms): 203 s on 16 vCPUs (Intel Xeon).", "PBEsol single point, with a search for lower electronic states, in the DFT code, 5 runs (108 to 184 atoms): 21 to 46 s each on one H200.", "RPBE stresses of the perfect crystal, for its lattice, in the DFT code (1 atoms): 5 s on 16 vCPUs (AMD EPYC).", "RPBE single point, with a search for lower electronic states, in the DFT code (108 atoms): 198 s on 16 vCPUs (AMD EPYC).", "RPBE single point, with a search for lower electronic states, in the DFT code, 5 runs (108 to 184 atoms): 22 to 49 s each on one H200.", "r²SCAN relaxation, 5 runs (184 to 185 atoms): 15 to 27 s each on one H200.", "r²SCAN relaxation, 11 runs (184 atoms): 393 to 892 s each on 16 vCPUs (AMD EPYC, Intel Xeon).", "r²SCAN single point, with a search for lower electronic states, in the DFT code, 3 runs (184 atoms): 60 to 93 s each on one H200.", "r²SCAN relaxation (185 atoms): 25 s on one H100.", "r²SCAN single point, with a search for lower electronic states, in the DFT code (185 atoms): 135 s on one H100.", "PBEsol single point, with a search for lower electronic states, in the DFT code (185 atoms): 51 s on one H100.", "RPBE single point, with a search for lower electronic states, in the DFT code (185 atoms): 52 s on one H100."]}